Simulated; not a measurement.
{"formula": "TiWO4", "space_group": "Cmmm", "property": "electronic permittivity and Born charges", "method": {"name": "HSE06 perturbation theory, with the ions held, on the structure from r²SCAN+U (U = 1.4 eV on Ti and 3 eV on W), in its magnetic order", "program": "dft", "known_error": "In our tests of HSE06 on 15 magnetic insulators, beside four in which it gave no value or didn't finish, the electronic permittivity was typically 6% from the measured one, and no crystal's mean error was much over 10%, except in two compounds of Eu, whose values were 20 and 51% too high, but no tested crystal had a moment on a 4d or 5d metal."}, "notes": ["The indices and the reflectance, at normal incidence, hold well below the gap and above the vibrations, and the polarisability is by Clausius and Mossotti's relation. A single permittivity is a mean over directions, and the single index and the reflectance follow from the mean electronic permittivity. The principal indices are listed lowest first, and the birefringence is their spread.", "Tensors have x along a and y in the plane of a and b, and a Born tensor is that of the atom at its site's listed position, with a row for each direction of the field. An element's sites are numbered in the structure's order.", "The values leave out spin–orbit coupling.", "The remaining notes are on the crystal's structure and ground state.", "The gap in r²SCAN+U may be too narrow, but a U on Mo or W can also open a gap in a crystal that is really a metal.", "The magnetic orders were compared without spin–orbit coupling, which is strong on W, and can change which is lowest.", "r²SCAN+U can choose the wrong magnetic order, or give one to a crystal that really has none."], "caution": "Some of these results are doubtful; see the notes after them.", "values": {"electronic_permittivity": 9.52, "refractive_index": 3.09, "principal_refractive_indices": [2.637, 3.07, 3.49], "birefringence": 0.853, "reflectance_below_the_gap": 0.261, "electronic_polarisability_Å3_per_formula_unit": 11.7, "electronic_permittivity_tensor": [[6.95, 0, 0], [0, 12.2, 0], [0, 0, 9.43]], "born_charges_e": [{"site": "Ti", "mean": 6.71, "tensor": [[5.16, 0, 0], [0, 8.53, 0], [0, 0, 6.43]]}, {"site": "W", "mean": 5.26, "tensor": [[6.36, 0, 0], [0, 4.23, 0], [0, 0, 5.2]]}, {"site": "O1", "mean": -3.09, "tensor": [[-4.74, 0, 0], [0, -1.46, 0], [0, 0, -3.08]]}, {"site": "O2", "mean": -2.89, "tensor": [[-1.03, 0, 0], [0, -4.92, 0], [0, 0, -2.73]]}]}, "structure": {"cell": {"a": 6.565, "b": 6.678, "c": 3.023}, "sites": [["Ti", "2a", 0, 0, 0], ["W", "2c", 0.5, 0, 0.5], ["O", "4h", 0.195, 0, 0.5], ["O", "4i", 0, 0.2913, 0]], "relaxed_in": "r²SCAN+U (U = 1.4 eV on Ti and 3 eV on W)", "starting_structure": "a calculated one from the Alexandria database"}, "ground_state": {"method": "r²SCAN+U", "program": "dft", "energy_above_hull_meV_per_atom": 19, "magnetic_order": "antiferromagnetic"}, "notes_on_the_results": {"notes": ["Those differ slightly, which adds to the error of any difference between the runs, and can by itself fail a check.", "The field's first k-mesh was too coarse, so HSE06's response is from a finer one.", "Where the gap without exact exchange is narrow or closed, as it is here, HSE06's electronic permittivity can be far off.", "The structure's stability wasn't tested in HSE06. In r²SCAN+U a vibration at Γ is imaginary, at 264i cm⁻¹.", "The remaining notes are on the crystal's structure and ground state.", "Another structure of this formula, one from the Materials Project in space group P2/m, lies 6 meV per atom below the crystal.", "In rougher runs, whose k-points may differ, another magnetic order lies only 2.3 meV per W above the one that is given, and has a gap in r²SCAN+U that is about 0.4 eV narrower.", "Against the structure on which the magnetic orders were first compared, the lowest one's relaxation strains the crystal by up to 2.9% and shifts atoms by up to 0.04 Å.", "A U works against bonds between atoms of Mo or W, and favours moments in their place. In this crystal, atoms of Mo or W have moments, and their polyhedra share edges or faces. Not all such neighbours really bond. But if these do, their moments, their couplings and the gap may be false, and a form with shorter bonds may be more stable. An oxide may also seem much more stable than it is: of 36 with such moments, the U lowered the energy above the hull in 28, and by over 100 meV per atom in 11."]}, "run_times": {"this_property": ["HSE06 single point (24 atoms, 36 k-points, spin-polarised): 4.0 min on 16 vCPUs (Intel Xeon).", "HSE06 DFPT permittivity and Born charges with their ground state (24 atoms, 36 k-points, spin-polarised): 41 min on 32 vCPUs (Intel Xeon).", "PBEsol+U single point, 4 runs (24 atoms, spin-polarised): from 8 s (3×3×3 k-mesh, light settings) to 16 s (36 k-points) on 4 vCPUs, summing to 53 s.", "PBEsol+U single point (24 atoms, 144 k-points, spin-polarised): 9 s on 16 vCPUs (AMD EPYC).", "PBEsol+U search for the lowest filling of the orbitals, 2 runs (24 atoms, 3×3×3 k-mesh, spin-polarised, light settings): 12 to 67 s each on 4 vCPUs.", "PBEsol+U single point with band energies, 3 runs (24 atoms, 144 k-points, spin-polarised): from 12 s (bands at 15 k-points) to 24 s (bands at 84 k-points) on 16 vCPUs (Intel Xeon), summing to 58 s.", "HSE06 DFPT permittivity and Born charges with their ground state (24 atoms, 162 k-points, further k-points of its own for the field's response, spin-polarised): 61 min on 32 vCPUs (Intel Xeon).", "Together these used 56 vCPU-hours."]}}